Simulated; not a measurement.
{"material": "amorphous SiO₂/largely crystalline HfO₂ with an oxide layer of Po, at 3.6×10¹⁴ cations/cm²", "family": "thinner and thicker dipole layers between amorphous silica and largely crystalline hafnia", "design": {"dopant": "Po", "codopant": null, "share": 50, "cations": 4}, "added_cations_1e14_per_cm2": {"Po": 3.63}, "method": "Learned potentials made this structure. NEP89 quenched the two films, and PET-MAD relaxed them, and then, with every mass set to 25 u, melted the middle of the stack at 5000 K, held it at 3200 K for 4.5 ps, cooled it to 1400 K in 9 ps and then to 100 K, and relaxed it. r²SCAN at 500 eV (PAW, Γ point, dipole correction) then relaxed it for up to 12 steps, towards 0.12 eV/Å. Atoms tagged 0 stayed where the potentials put them, and those tagged 2 moved as one body. The undoped stacks' and crystalline oxides' values were calculated beforehand in the DFT code, with the same PAW files. A threshold shift is the vacuum step of a blank, which is the same stack with a layer of HfO₂, less this stack's. The blank's layer has as many cations as this one. What HSE06 adds to the blank is taken from a blank with eight. No cell was tested for whether bonds still join the silica to the hafnia.", "check_against_measurements": "At this dose the method failed its check. With La, Al and Y, mean shifts from the blank were 0.165 V off, where predicting no shift gives 0.166, though the three came out in the measured order. From the stack with no layer, which wasn't the check's zero, they were 0.05 V off. The measured values were interpolated or scaled from other doses, and the other elements and quantities are unchecked at this one. No measured shift was compared for Po.", "limits": "There is no silicon channel, gate metal or fixed charge, and the layer was put at the interface by hand. The potentials have no explicit long-range electrostatics. PET-MAD's energies favour large dipoles more than r²SCAN's do, so it probably exaggerates differences between layers. The slab's free faces can set its gap. The melt's height is fixed by an assumed volume for each oxide, which the added thickness mostly repeats.", "note": "This is one small glass. Its step scatters from glass to glass by 0.6 to 1.2 V, depending on the layer, so only the mean of many is a prediction. A state's shares are as the DFT code divides it among the atoms, and another division would give other shares.", "zero_of_the_shifts": "The blank only adds HfO₂ to HfO₂, which should shift nothing, yet its vacuum step lies 0.21 ± 0.05 V from that of the stack with no layer, for an unknown cause. So the zero of these shifts is unsure by about that much, and those from the blank were mostly more negative than the measured ones.", "threshold_shift_of_all_cells_V": {"mean": -0.795, "standard_error": 0.072, "cells": 125, "mean_from_the_stack_with_no_layer": -0.567}, "r2SCAN": {"vacuum_step_hafnia_less_silica_eV": 0.01, "slab_gap_eV": 3.367, "highest_filled_state_shares": {"Si": 0.0, "O": 0.95, "Hf": 0.05, "Po": 0.0}, "lowest_empty_state_shares": {"Si": 0.04, "O": 0.47, "Hf": 0.01, "Po": 0.47}, "threshold_shift_V": -1.162, "largest_force_left_eV_per_angstrom": 0.09, "dopants": {"Po": {"effective_coordination_number": 3.3, "oxygen_bond_angstrom": 2.045, "share_of_its_oxygens_on_Si": 0.54, "share_of_its_oxygens_on_Hf": 0.38}}, "Si_O_Si_bridges": 39, "oxygens_on_one_Si": 18, "O_O_bonds": 0}, "structure_from_the_learned_potentials": {"cell_angstrom": [10.5, 10.5, 28.0], "elements": "Si O O O O Si O Si O O O O O O O O Si O O O O Si Si O Si Si Si Si O O O O O O O O O Si O O O Si Si O O O Si O Si Si Si Si O O Si O O O O O O O Si Si O O Si Si O Si O O Hf O O O Hf O O Hf O Hf Hf Hf O O O Hf Hf Hf O O O O O O O O O O O Hf O Hf Hf O O O Hf Hf O Hf O Hf O O O O O Hf Hf O O O O O Hf O O O O Hf Hf O Hf O O O O O O O Hf Hf Po Po O Po Po O O O O O O O", "tags": "111110011001101000000000011101110111111111001001100110110110101100000001212111111121211212121212122122221121111111212222212221112212211122221222111111111111", "positions_angstrom": [[9.952, 0.909, 12.958], [5.317, 6.024, 12.542], [8.462, 0.994, 13.616], [2.819, 6.978, 11.674], [4.17, 0.151, 10.306], [8.188, 0.898, 6.726], [1.486, 5.811, 5.077], [2.774, 0.268, 11.128], [9.288, 7.543, 12.494], [5.612, 6.841, 7.073], [10.018, 4.666, 8.336], [8.332, 3.33, 9.899], [6.209, 3.873, 11.348], [2.063, 1.444, 7.697], [8.769, 8.961, 10.236], [3.98, 1.221, 5.748], [5.26, 0.381, 6.319], [0.76, 6.857, 7.392], [5.217, 0.581, 7.919], [10.128, 4.132, 5.83], [8.543, 2.496, 7.052], [6.962, 6.324, 7.872], [1.515, 7.2, 5.986], [6.756, 0.891, 5.914], [4.861, 9.972, 9.028], [1.457, 6.746, 10.923], [9.095, 1.955, 10.34], [7.642, 5.819, 17.931], [9.312, 0.175, 5.751], [2.917, 9.808, 12.432], [0.471, 5.736, 11.78], [0.61, 8.075, 10.654], [3.102, 7.544, 6.2], [2.629, 1.671, 11.95], [3.189, 2.378, 15.324], [10.167, 10.001, 12.19], [8.322, 5.487, 11.324], [9.119, 7.739, 16.21], [1.662, 0.084, 9.965], [10.21, 1.559, 9.191], [6.687, 5.445, 9.244], [4.774, 2.549, 14.84], [1.259, 4.335, 5.79], [4.125, 8.691, 8.334], [1.673, 5.804, 9.601], [7.865, 5.227, 7.006], [2.407, 1.551, 6.066], [9.49, 5.017, 13.71], [9.425, 5.921, 12.416], [0.943, 5.465, 8.213], [9.067, 4.085, 7.085], [7.739, 9.156, 9.042], [6.238, 9.36, 9.616], [0.387, 9.993, 7.616], [9.787, 8.657, 11.422], [5.964, 9.237, 18.588], [1.448, 0.438, 5.37], [10.008, 2.106, 11.74], [3.612, 4.238, 11.382], [7.754, 7.709, 8.305], [0.701, 1.114, 13.92], [8.077, 10.421, 8.071], [7.38, 4.548, 10.428], [4.967, 4.475, 12.242], [0.643, 8.482, 5.433], [5.111, 9.277, 5.994], [0.287, 9.986, 5.993], [4.492, 8.036, 6.878], [2.027, 2.975, 5.333], [0.948, 0.635, 8.617], [1.867, 4.512, 7.293], [1.587, 3.884, 13.594], [8.48, 9.715, 21.385], [8.398, 9.084, 15.714], [4.599, 9.708, 22.871], [5.946, 2.719, 18.761], [7.712, 9.77, 17.511], [3.357, 2.839, 19.256], [8.617, 10.009, 19.268], [2.244, 10.06, 17.501], [7.77, 6.966, 16.809], [4.339, 7.895, 18.684], [0.645, 0.954, 22.482], [10.117, 1.055, 18.756], [7.365, 0.966, 21.102], [6.102, 5.705, 18.32], [4.285, 7.94, 14.188], [5.897, 0.961, 22.495], [2.642, 0.642, 14.188], [3.237, 6.199, 21.391], [3.646, 6.137, 19.357], [1.79, 9.701, 22.909], [2.287, 6.173, 15.101], [4.599, 6.203, 22.872], [10.145, 6.803, 15.462], [1.792, 6.199, 22.91], [8.596, 6.049, 19.224], [7.045, 6.215, 22.923], [1.794, 2.7, 22.908], [4.604, 7.524, 16.766], [4.649, 4.459, 20.907], [0.648, 7.952, 22.486], [4.646, 0.956, 20.91], [0.646, 4.452, 22.485], [0.609, 5.117, 15.017], [3.615, 1.062, 17.498], [4.602, 2.711, 22.864], [8.318, 4.442, 17.312], [2.267, 2.788, 17.444], [0.571, 7.847, 19.035], [0.768, 5.904, 18.98], [5.057, 0.728, 18.79], [4.82, 1.102, 14.043], [10.084, 4.379, 18.702], [9.892, 0.966, 20.898], [0.788, 2.805, 18.975], [9.897, 7.96, 20.902], [4.65, 7.951, 20.913], [9.85, 9.715, 22.856], [5.896, 4.461, 22.497], [8.483, 6.215, 21.391], [6.365, 0.722, 17.23], [7.368, 7.963, 21.105], [7.045, 2.712, 22.917], [7.042, 9.712, 22.914], [6.436, 9.42, 12.575], [4.632, 4.399, 18.809], [3.576, 9.761, 19.266], [2.119, 0.951, 21.094], [9.851, 6.209, 22.864], [9.819, 8.259, 17.593], [8.481, 2.716, 21.386], [3.235, 9.702, 21.392], [0.85, 9.933, 19.061], [7.361, 2.53, 17.349], [2.31, 8.046, 18.013], [9.894, 4.463, 20.901], [2.123, 7.95, 21.101], [7.367, 4.468, 21.106], [2.119, 4.451, 21.096], [1.036, 1.137, 17.15], [9.853, 2.711, 22.858], [5.898, 7.959, 22.5], [3.235, 2.703, 21.387], [4.243, 6.149, 15.384], [1.692, 3.551, 11.681], [8.704, 2.694, 19.214], [4.582, 7.994, 12.251], [6.702, 0.843, 12.513], [3.606, 4.397, 17.096], [2.458, 9.83, 15.535], [4.859, 3.725, 13.673], [5.996, 2.911, 15.829], [0.645, 4.079, 16.717], [7.937, 0.911, 10.723], [8.793, 1.075, 17.177]]}, "structure_after_r2SCAN": {"cell_angstrom": [10.5, 10.5, 28.0], "elements": "Si O O O O Si O Si O O O O O O O O Si O O O O Si Si O Si Si Si Si O O O O O O O O O Si O O O Si Si O O O Si O Si Si Si Si O O Si O O O O O O O Si Si O O Si Si O Si O O Hf O O O Hf O O Hf O Hf Hf Hf O O O Hf Hf Hf O O O O O O O O O O O Hf O Hf Hf O O O Hf Hf O Hf O Hf O O O O O Hf Hf O O O O O Hf O O O O Hf Hf O Hf O O O O O O O Hf Hf Po Po O Po Po O O O O O O O", "tags": "111110011001101000000000011101110111111111001001100110110110101100000001212111111121211212121212122122221121111111212222212221112212211122221222111111111111", "positions_angstrom": [[9.931, 0.96, 12.928], [5.385, 6.056, 12.327], [8.441, 1.059, 13.582], [2.781, 7.001, 11.687], [4.169, 0.158, 10.298], [8.188, 0.898, 6.726], [1.486, 5.811, 5.077], [2.778, 0.316, 11.128], [9.252, 7.541, 12.458], [5.612, 6.841, 7.073], [10.018, 4.666, 8.336], [8.335, 3.342, 9.844], [6.186, 3.824, 11.276], [2.063, 1.444, 7.697], [8.761, 8.984, 10.234], [3.98, 1.221, 5.748], [5.26, 0.381, 6.319], [0.76, 6.857, 7.392], [5.217, 0.581, 7.919], [10.128, 4.132, 5.83], [8.543, 2.496, 7.052], [6.962, 6.324, 7.872], [1.515, 7.2, 5.986], [6.756, 0.891, 5.914], [4.861, 9.972, 9.028], [1.435, 6.777, 10.909], [9.077, 1.96, 10.304], [7.592, 5.859, 17.826], [9.312, 0.175, 5.751], [2.905, 9.858, 12.424], [0.424, 5.747, 11.707], [0.597, 8.114, 10.651], [3.102, 7.544, 6.2], [2.657, 1.746, 11.898], [3.186, 2.429, 15.22], [10.124, 10.024, 12.198], [8.285, 5.493, 11.27], [8.99, 7.826, 16.112], [1.662, 0.109, 9.967], [10.201, 1.56, 9.155], [6.657, 5.437, 9.218], [4.771, 2.618, 14.767], [1.259, 4.335, 5.79], [4.125, 8.691, 8.334], [1.677, 5.835, 9.586], [7.865, 5.227, 7.006], [2.407, 1.551, 6.066], [9.459, 4.986, 13.634], [9.386, 5.919, 12.364], [0.943, 5.465, 8.213], [9.067, 4.085, 7.085], [7.734, 9.159, 9.042], [6.232, 9.353, 9.611], [0.387, 9.993, 7.616], [9.771, 8.676, 11.426], [5.838, 9.334, 18.5], [1.448, 0.438, 5.37], [9.993, 2.125, 11.691], [3.584, 4.294, 11.32], [7.754, 7.709, 8.305], [0.71, 1.199, 13.84], [8.077, 10.421, 8.071], [7.357, 4.53, 10.389], [4.966, 4.508, 12.147], [0.643, 8.482, 5.433], [5.111, 9.277, 5.994], [0.287, 9.986, 5.993], [4.492, 8.036, 6.878], [2.027, 2.975, 5.333], [0.948, 0.635, 8.617], [1.867, 4.512, 7.293], [1.632, 4.016, 13.594], [8.395, 9.799, 21.325], [8.254, 9.165, 15.624], [4.514, 9.792, 22.811], [5.859, 2.79, 18.723], [7.594, 9.856, 17.448], [3.284, 2.89, 19.181], [8.522, 10.074, 19.192], [2.144, 10.14, 17.44], [7.673, 7.021, 16.717], [4.211, 8.0, 18.654], [0.56, 1.037, 22.422], [10.022, 1.13, 18.7], [7.28, 1.05, 21.042], [6.055, 5.63, 18.157], [4.319, 7.86, 14.168], [5.811, 1.045, 22.436], [2.642, 0.688, 14.151], [3.152, 6.283, 21.331], [3.589, 6.214, 19.286], [1.705, 9.785, 22.85], [2.186, 6.288, 15.129], [4.514, 6.286, 22.813], [9.996, 6.882, 15.333], [1.706, 6.282, 22.85], [8.502, 6.133, 19.141], [6.959, 6.298, 22.864], [1.709, 2.784, 22.849], [4.524, 7.521, 16.758], [4.564, 4.542, 20.848], [0.562, 8.035, 22.427], [4.56, 1.04, 20.85], [0.561, 4.535, 22.426], [0.529, 5.214, 15.001], [3.519, 1.135, 17.403], [4.517, 2.794, 22.805], [8.32, 4.51, 17.212], [2.174, 2.852, 17.402], [0.441, 7.938, 18.973], [0.692, 6.001, 18.938], [4.943, 0.838, 18.732], [4.88, 1.162, 13.978], [10.024, 4.472, 18.665], [9.807, 1.049, 20.838], [0.711, 2.88, 18.917], [9.811, 8.044, 20.843], [4.564, 8.034, 20.853], [9.764, 9.798, 22.796], [5.811, 4.545, 22.438], [8.397, 6.298, 21.331], [6.273, 0.834, 17.184], [7.282, 8.046, 21.045], [6.96, 2.796, 22.858], [6.957, 9.796, 22.855], [6.424, 9.429, 12.548], [4.557, 4.469, 18.778], [3.461, 9.875, 19.201], [2.033, 1.035, 21.034], [9.765, 6.293, 22.804], [9.723, 8.329, 17.484], [8.395, 2.799, 21.327], [3.15, 9.786, 21.332], [0.747, 10.017, 18.995], [7.298, 2.616, 17.335], [2.201, 8.136, 17.966], [9.809, 4.547, 20.842], [2.038, 8.034, 21.041], [7.282, 4.552, 21.047], [2.034, 4.534, 21.036], [0.943, 1.219, 17.072], [9.768, 2.795, 22.798], [5.813, 8.042, 22.44], [3.15, 2.786, 21.328], [4.115, 6.109, 15.469], [1.703, 3.612, 11.712], [8.615, 2.78, 19.143], [4.569, 7.979, 12.264], [6.691, 0.84, 12.497], [3.518, 4.477, 17.033], [2.414, 9.878, 15.47], [4.834, 3.788, 13.587], [5.95, 3.037, 15.775], [0.595, 4.165, 16.666], [7.906, 0.938, 10.688], [8.707, 1.147, 17.116]]}, "run_times": ["melt and quench of 2 cells with the learned potential PET-MAD, 64 runs (156 atoms): 1,996 to 5,693 s each on 4 vCPUs (AMD EPYC, Intel Xeon).", "r²SCAN relaxation, 128 runs (156 atoms): 351 to 2,498 s each on 16 vCPUs (AMD EPYC, Intel Xeon).", "HSE06 single point, 4 runs (156 atoms): 860 to 1,402 s each on 16 vCPUs (AMD EPYC, Intel Xeon)."]}